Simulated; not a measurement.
{"film": "amorphous In–Ga oxide (In:Ga = 1:1)", "defect": "one H in an oxygen vacancy", "method": "Plane-wave PAW DFT in VASP 6.6.1, with the potentials In_d, Ga_d_GW, Zn, O and H, at 450 eV, in a periodic amorphous cell of about 72 metal atoms, made self-consistent at the one k-point (¼, ¼, ¼). Each run begins with a rough one in PBEsol, which in a charged cell gives a BRMIX warning, as it starts from neutral atoms. Every run is a single point at a structure that r²SCAN relaxed in our DFT code, in a cell that a learned potential had quenched. A defect's structure is a minimum from a search about one site. It needn't be the lowest there, nor its charge the stable one. The cell has one defect for about 100 O, and a uniform background cancels any charge. Its O are matched to the perfect film's by the least movement, which also names any vacant site, and a distance from the defect is from the nearest of that site and its H. r²SCAN and LAK are meta-GGAs, and HSE06 is a screened hybrid. A hyperfine coupling, as ESR or ENDOR sees it, is between the cell's one unpaired electron and a nucleus, with the atoms at rest, scalar relativity and no spin–orbit coupling. It has an isotropic (Fermi contact) part and a dipolar one, and its principal values include both. The core's polarisation is included for O, and left out for the metals. The nuclear g-factors are 5.586 for ¹H, −0.758 for ¹⁷O, 1.231 for ¹¹⁵In, 1.344 for ⁶⁹Ga and 0.350 for ⁶⁷Zn, from PySCF's table. An atom's spin is that within its own sphere, so the atoms' spins add up to less than one, and H's small sphere holds only about 37% of a neutral H atom's. The spread is the share of the atoms over which the spin lies, by the participation ratio of their spins' sizes. The pattern's standard deviation is that in field of all the ESR lines together, resolved splittings included, from the couplings of all the cell's In, Ga and H, taken as those isotopes, over all directions, at a g of 2 and in a much greater field. It isn't one line's width, and where one nucleus gives most of it, ESR may see separate lines. In, Ga and Zn count as bonded to O within 2.65, 2.35 and 2.5 Å, and to H within 2.45, 2.2 and 2.25, and H to O within 1.3.", "film's_making": "The film is modelled by 8 cubic, periodic and stoichiometric cells of 180 atoms, with no surface and no hydrogen of their own. A learned potential cooled each from a melt, at 10 K/ps from 1,900 to 700 K, at no pressure. r²SCAN relaxed the cells to zero pressure, though a cube keeps a shear stress of about 1 GPa, and aged them: it put a vacancy (neutral, and +2) or a proton at each O, or a hydride beside each metal atom, relaxed, undid that and relaxed again, and kept any form that was over 0.04 eV lower with no O–O or metal–metal bond. A wider search can still find lower ones. A sputtered or ALD film isn't made so, and its structure may differ.", "known_errors": "Such a form is almost never the stable one, and many sites have none. Of about 2,100, 99% lay over the mean of the two neighbouring charges in HSE06, and a neutral H atom by 1.7 to 3.2 eV. In eight small radicals in r²SCAN, each element's largest principal values were on average within 3% of those of PySCF with all electrons. In another, whose spin lies in a p orbital of O, r²SCAN's isotropic part there was 50% too large, and HSE06's 4%. At a Zn with spin in its d shell, the core's term that is left out can exceed the isotropic coupling. In six defects' cells in r²SCAN, four k-points moved the largest isotropic coupling by at most 3%, though in three the gap closed, so a larger cell, which wasn't tried, might not hold the electron so. LAK's and HSE06's values are at r²SCAN's structure, and would differ at their own. No second code has repeated a film.", "lab_check": "Against the largest principal values at ten nuclei, of interstitial Zn in ZnSe, H in CaF₂, muonium in MgO and the radicals ZnH, GaO and InO, HSE06's median miss was 5%, with eight within 30%, which passes our bars of 15% and three quarters. r²SCAN's was 5%, and LAK's 6%. But the only Ga and In among them, in GaO and InO, were 46 and 68% too small in HSE06, 30 and 44% in r²SCAN, and 10 and 12% in LAK. We found no measured coupling of a vacancy, or in a film.", "series": "Hyperfine couplings: single H atoms in oxygen vacancies in amorphous In–Ga oxide (In:Ga = 1:1)", "cell": {"name": "cell 7, site 74", "atoms_with_no_defect": "In36 Ga36 O108", "side_Å": 13.26, "film's_density_g/cm³": 6.02}, "charge": "0", "hydrogen_is": "H on metal", "metals_about_the_vacant_site_in_the_perfect_film": "In3Ga", "atoms_within_4_Å_of_the_defect_or_described_below,_by_their_numbers_in_this_cell,_xyz_in_Å": "the vacant site: 0.43 0.02 -0.34; H 179: 0.00 0.00 0.00; Ga 64: -0.85 0.04 -1.39; In 21: 1.36 0.08 1.66; In 6: -1.12 -2.05 0.67; O 74: 0.48 -1.75 1.81; O 110: -0.41 1.04 2.38; In 25: 1.68 -0.15 -2.75; O 144: -2.00 -1.48 -1.14; O 174: 0.71 -2.05 -2.16; O 122: 2.17 1.68 -1.94; O 116: -1.73 1.63 -1.73; O 176: 2.84 1.44 0.88; O 96: 3.03 -1.31 1.14; O 171: -2.87 -0.99 1.29; O 163: 0.85 3.36 0.31; Ga 39: 3.71 1.13 -0.82; O 136: 3.64 -0.50 -1.91; In 2: -2.56 0.82 2.45; O 85: -3.02 2.18 0.97; Ga 36: 1.12 -3.67 -1.38; Ga 63: -3.32 1.93 -0.81; O 164: -0.57 -3.86 -0.49; O 120: -0.02 -0.41 -4.26", "about_this_form": ["A wider search in r²SCAN has since found a lower form at this site and charge."], "electrons": "one more than O²⁻, OH⁻, H⁻ and H₂ need", "spin's_spread": {"r²SCAN": 0.037, "LAK": 0.034, "HSE06": 0.034}, "atom_with_the_most_spin_in_its_sphere": {"r²SCAN": "Ga 64", "LAK": "Ga 64", "HSE06": "Ga 64"}, "nuclei,_which_are_any_H_and_the_atoms_with_the_most_spin_or_contact_density": [{"nucleus": "¹H of atom 179", "neighbours_(and_how_many_O_each_metal_has)": "Ga at 1.63 Å (2 O), In at 2.14 Å (5 O), In at 2.43 Å (5 O); nearest O at 2.57 and 2.63 Å", "spin_in_s,_p_and_d": {"r²SCAN": "0.034 0.001 0.000", "LAK": "0.031 0.001 0.000", "HSE06": "0.032 0.001 0.000"}, "isotropic_coupling_MHz": {"r²SCAN": 138, "LAK": 125, "HSE06": 125}, "principal_values_MHz": {"r²SCAN": [133, 135, 144], "LAK": [120, 123, 133], "HSE06": [120, 123, 132]}}, {"nucleus": "⁶⁹Ga of atom 64", "neighbours": "O at 1.84 and 1.92 Å; H at 1.63 Å; nearest metal In at 2.88 Å", "from_the_defect_Å": 1.63, "in_the_perfect_film": "O at 1.85, 1.86, 1.88 and 1.90 Å; nearest metal In at 3.00 Å", "moved_from_there_Å": 2.09, "spin_in_s,_p_and_d": {"r²SCAN": "0.110 0.118 0.007", "LAK": "0.118 0.124 0.006", "HSE06": "0.113 0.121 0.009"}, "isotropic_coupling_MHz": {"r²SCAN": 2178, "LAK": 2342, "HSE06": 2201}, "principal_values_MHz": {"r²SCAN": [2098, 2105, 2330], "LAK": [2257, 2262, 2508], "HSE06": [2120, 2127, 2358]}}, {"nucleus": "¹⁷O of atom 120", "neighbours_(and_how_many_O_each_metal_has)": "Ga at 1.87 Å (4 O), Ga at 1.97 Å (4 O), In at 2.29 Å (5 O), In at 2.54 Å (6 O)", "from_the_defect_Å": 3.96, "in_the_perfect_film": "Ga at 1.90 Å (4 O), Ga at 2.01 Å (4 O), In at 2.30 Å (6 O), In at 2.31 Å (6 O)", "moved_from_there_Å": 0.28, "spin_in_s,_p_and_d": {"r²SCAN": "0.008 0.065 0.000", "LAK": "0.008 0.067 0.000", "HSE06": "0.009 0.063 0.000"}, "isotropic_coupling_MHz": {"r²SCAN": -76, "LAK": -78, "HSE06": -79}, "principal_values_MHz": {"r²SCAN": [-63, -63, -102], "LAK": [-65, -65, -103], "HSE06": [-65, -66, -105]}}, {"nucleus": "¹¹⁵In of atom 25", "neighbours": "O at 2.06, 2.10, 2.16, 2.22 and 2.29 Å; nearest metal Ga at 2.84 Å", "from_the_defect_Å": 2.72, "in_the_perfect_film": "O at 2.10, 2.12, 2.12, 2.14, 2.30 and 2.34 Å; nearest metal Ga at 2.95 Å", "moved_from_there_Å": 0.48, "spin_in_s,_p_and_d": {"r²SCAN": "0.023 0.023 0.012", "LAK": "0.022 0.025 0.011", "HSE06": "0.028 0.025 0.012"}, "isotropic_coupling_MHz": {"r²SCAN": 706, "LAK": 623, "HSE06": 775}, "principal_values_MHz": {"r²SCAN": [668, 677, 771], "LAK": [584, 592, 693], "HSE06": [735, 743, 848]}}, {"nucleus": "¹⁷O of atom 116", "neighbours_(and_how_many_O_each_metal_has)": "Ga at 1.84 Å (2 O), Ga at 1.86 Å (4 O), In at 2.15 Å (6 O)", "from_the_defect_Å": 2.94, "in_the_perfect_film": "Ga at 1.86 Å (4 O), Ga at 1.87 Å (4 O), In at 2.19 Å (6 O)", "moved_from_there_Å": 0.34, "spin_in_s,_p_and_d": {"r²SCAN": "0.008 0.046 0.000", "LAK": "0.008 0.050 0.000", "HSE06": "0.008 0.045 0.000"}, "isotropic_coupling_MHz": {"r²SCAN": -73.8, "LAK": -75.0, "HSE06": -72.5}, "principal_values_MHz": {"r²SCAN": [-64.0, -64.4, -93.0], "LAK": [-65.5, -65.8, -93.7], "HSE06": [-62.5, -63.1, -92.0]}}, {"nucleus": "⁶⁹Ga of atom 63", "neighbours": "O at 1.82, 1.83, 1.86 and 1.87 Å; nearest metal Ga at 3.16 Å", "from_the_defect_Å": 3.92, "in_the_perfect_film": "O at 1.82, 1.85, 1.87 and 1.87 Å; nearest metal Ga at 3.22 Å", "moved_from_there_Å": 0.15, "spin_in_s,_p_and_d": {"r²SCAN": "0.006 0.006 0.001", "LAK": "0.005 0.006 0.001", "HSE06": "0.005 0.006 0.001"}, "isotropic_coupling_MHz": {"r²SCAN": 109, "LAK": 100, "HSE06": 95}, "principal_values_MHz": {"r²SCAN": [105, 105, 118], "LAK": [95, 96, 110], "HSE06": [90, 91, 104]}}, {"nucleus": "¹¹⁵In of atom 21", "neighbours": "O at 2.04, 2.13, 2.13, 2.16 and 2.24 Å; H at 2.14 Å; nearest metal In at 3.05 Å", "from_the_defect_Å": 2.14, "in_the_perfect_film": "O at 2.03, 2.16, 2.16, 2.18, 2.22 and 2.23 Å; nearest metal In at 3.12 Å", "moved_from_there_Å": 0.11, "spin_in_s,_p_and_d": {"r²SCAN": "0.004 0.005 0.003", "LAK": "0.003 0.005 0.003", "HSE06": "0.004 0.005 0.003"}, "isotropic_coupling_MHz": {"r²SCAN": 113, "LAK": 92, "HSE06": 104}, "principal_values_MHz": {"r²SCAN": [105, 106, 127], "LAK": [85, 85, 106], "HSE06": [97, 97, 119]}}], "ESR_pattern's_standard_deviation_mT": {"whole": {"r²SCAN": 114.3, "LAK": 114.1, "HSE06": 119.5}, "without_the_nucleus_that_adds_most": {"r²SCAN": 74.0, "LAK": 65.2, "HSE06": 80.8}}, "run_times": ["r²SCAN single point with spin, and hyperfine couplings, in VASP (180 atoms): 1,557 s on 16 vCPUs (AMD EPYC).", "LAK single point with spin, and hyperfine couplings, in VASP (180 atoms): 1,832 s on 16 vCPUs (AMD EPYC).", "HSE06 single point with spin, and hyperfine couplings, in VASP (180 atoms): 3,800 s on 32 vCPUs (Intel Xeon)."]}